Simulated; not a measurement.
{"formula": "Co5B2P", "space_group": "I4/mcm", "property": "electric field gradients and quadrupole couplings", "method": {"name": "r²SCAN", "program": "dft", "known_error": "In our tests on 74 crystals, none a known magnet or with a U, 83 quadrupole couplings lay typically 10% from the measured ones, but small ones can be far off, and in four salts with nearly degenerate d orbitals Fe's Mössbauer splittings were mostly 1.6 to 3 times too large."}, "notes": ["The gradients are for atoms at rest. Vzz is the tensor's principal value of largest size. A coupling is the size of eQVzz/h, for the isotope's tabulated quadrupole moment Q (Stone, IAEA, INDC(NDS)-0833, 2021). A site's number counts its element's sites in the structure's order.", "The gradients are those of the magnetic state, whose order, uneven filling of the orbitals or slight distortion can give a site a gradient or an asymmetry that the structure's symmetry forbids. Where it makes a site's atoms differ, the largest is given. An NQR line leaves out the hyperfine field of that order, which would split it.", "The remaining notes are on the crystal's structure and ground state.", "r²SCAN puts the magnetic metals Cr, Fe and Co too low in energy beside many of their compounds, so one that has been made can seem unstable, most of all where that element is among its competing phases.", "r²SCAN can give a metal moments that are too large, or that the real one lacks, and can choose the wrong order."], "caution": "Some of these results are doubtful; see the notes after them.", "values": {"sites": {"Co1": {"Vzz_1e21_V_per_m2": 3.8, "asymmetry": 0.0, "isotope": "59Co", "quadrupole_coupling_size_MHz": 38.5, "highest_NQR_line_MHz": 8.26}, "Co2": {"Vzz_1e21_V_per_m2": -3.37, "asymmetry": 0.69, "isotope": "59Co", "quadrupole_coupling_size_MHz": 34.2, "highest_NQR_line_MHz": 6.96}, "B": {"Vzz_1e21_V_per_m2": 0.23, "asymmetry": 0.28, "Vzz_axis": "at right angles to c (towards a neighbouring B)", "isotope": "11B", "quadrupole_coupling_size_MHz": 0.226, "highest_NQR_line_MHz": 0.114}, "P": {"Vzz_1e21_V_per_m2": 2.99, "asymmetry": 0.0}}}, "structure": {"cell": {"a": 5.439, "c": 9.88}, "sites": [["Co", "4c", 0, 0, 0], ["Co", "16l", 0.1649, 0.6649, 0.1396], ["B", "8h", 0.3776, 0.8776, 0], ["P", "4a", 0, 0, 0.25]], "relaxed_in": "r²SCAN", "starting_structure": "a calculated one from the Materials Project"}, "ground_state": {"method": "r²SCAN", "program": "dft", "energy_above_hull_meV_per_atom": 62, "magnetic_order": "ferromagnetic"}, "notes_on_the_results": {"notes": ["By Löwdin's projections, B's p orbital along the axis of Vzz holds 0.90 electrons, and the two across it 0.99 each on average. These counts move charge from anions to cations, so they compare only between sites with like neighbours, and to about 0.03 electron. In our tests an imbalance of under 0.2 electron followed the gradient poorly.", "At Co1, Co2 and P, a coarser mesh of k-points may change the gradient by up to a quarter, or by 0.04 × 10²¹ V/m² where it is small."]}, "run_times": {"this_property": ["r²SCAN single point with electric field gradients, 2 runs (16 atoms, spin-polarised): 29 s (600 k-points) and 56 s (1,600 k-points) on 16 vCPUs (AMD EPYC).", "r²SCAN single point (16 atoms, 600 k-points, spin-polarised): 41 s on 16 vCPUs (AMD EPYC).", "Together these used 34 vCPU-minutes."]}}